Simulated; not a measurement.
{"formula": "C10H16N4O8P2", "space_group": "P-1", "property": "effective masses", "method": {"name": "r²SCAN+rVV10 without spin–orbit coupling or phonons, as the bare bands' conductivity masses, averaged over each edge's carriers at 300 K", "program": "The DFT code and BoltzTraP2 26.3.1"}, "notes": ["A carrier's mass is the harmonic mean over directions.", "The distance to the next band is the least at one k-point, among the states within 0.1 eV of the edge.", "A density-of-states mass gives the effective density of states at 300 K, and can lie under the conductivity mass where a band isn't parabolic.", "Values are capped at 50 mₑ. A heavier mass is only rough, and the interpolation's noise can make it far too light.", "Coordinates of k are in the reciprocal axes of the conventional cell.", "The remaining notes are on the crystal's structure and ground state.", "In a crystal of molecules, the gap in r²SCAN+rVV10 was typically 35 to 45% narrower than by G₀W₀ in our tests."], "caution": "Some of these results are doubtful; see the notes after them.", "structure": {"cell": {"a": 8.599, "b": 8.517, "c": 10.225, "alpha": 73.33, "beta": 84.77, "gamma": 85.35}, "sites": [["C", "2i", 0, 0.3, 0.2995], ["C", "2i", 0.0915, 0.5739, 0.6639], ["C", "2i", 0.094, 0.1736, 0.5361], ["C", "2i", 0.1013, 0.1883, 0.3965], ["C", "2i", 0.1033, 0.636, 0.91], ["C", "2i", 0.1926, 0.4774, 0.7555], ["C", "2i", 0.1895, 0.0592, 0.6204], ["C", "2i", 0.2004, 0.5115, 0.8793], ["C", "2i", 0.2966, 0.9539, 0.5683], ["C", "2i", 0.3007, 0.9735, 0.427], ["H", "2i", 0.0105, 0.2509, 0.5787], ["H", "2i", 0.0411, 0.1187, 0.9097], ["H", "2i", 0.0856, 0.5521, 0.5655], ["H", "2i", 0.1071, 0.6639, 1.0069], ["H", "2i", 0.1832, 0.0489, 0.7287], ["H", "2i", 0.182, 0.7155, 0.2437], ["H", "2i", 0.2169, 0.0972, 0.2466], ["H", "2i", 0.2658, 0.3789, 0.7313], ["H", "2i", 0.2949, 0.2967, 0.0097], ["H", "2i", 0.3256, 0.4661, 0.055], ["H", "2i", 0.3776, 0.9005, 0.3746], ["H", "2i", 0.3808, 0.8319, 0.7512], ["H", "2i", 0.4266, 0.4297, 0.9154], ["H", "2i", 0.4735, 0.9145, 0.9265], ["H", "2i", 0.4633, 0.3562, 0.5733], ["H", "2i", 0.4666, 0.7618, 0.615], ["P", "2i", 0.2478, 0.986, 0.0226], ["P", "2i", 0.3778, 0.5444, 0.3184], ["O", "2i", 0.1331, 0.87, 0.1146], ["O", "2i", 0.1576, 0.125, 0.9155], ["O", "2i", 0.205, 0.6229, 0.3265], ["O", "2i", 0.3459, 0.0704, 0.0954], ["O", "2i", 0.3593, 0.8892, 0.9373], ["O", "2i", 0.3902, 0.3911, 0.4363], ["O", "2i", 0.4156, 0.5214, 0.1772], ["O", "2i", 0.4884, 0.6765, 0.3348], ["N", "2i", 0.0033, 0.7281, 0.8229], ["N", "2i", 0.2054, 0.0867, 0.3499], ["N", "2i", 0.315, 0.4203, 0.9718], ["N", "2i", 0.3899, 0.8408, 0.6502]], "relaxed_in": "r²SCAN+rVV10", "starting_structure": "a measured one from the Crystallography Open Database"}, "values": {"electron_mass_mₑ": 20, "electron_masses_by_direction_mₑ": {"at 14° from the normal to the bc plane": 11, "at 15° from b": 20, "at 9° from the normal to the ab plane": "over 50"}, "electron_density_of_states_mass_mₑ": 10, "effective_density_of_conduction_states_at_300_K_per_cm3": 8.1e+20, "conduction_bottom_at": "zone-boundary point k = (0.5, 0, 0)", "distance_to_the_next_conduction_band_eV": 0.06, "hole_mass_mₑ": 8.7, "hole_masses_by_direction_mₑ": {"along a": 3.0, "at 2° from [01−1]": "over 50", "at 12° from [011]": "over 50"}, "hole_density_of_states_mass_mₑ": 11, "effective_density_of_valence_states_at_300_K_per_cm3": 8.6e+20, "valence_top_at": "zone-boundary point k = (0, 0, 0.5)", "distance_to_the_next_valence_band_eV": 0.39}, "ground_state": {"method": "r²SCAN+rVV10", "program": "dft", "energy_above_hull_meV_per_atom": 142, "magnetic_order": "none"}, "notes_on_the_results": {"notes": ["Electrons, whose edge lies at the zone-boundary point k = (0.5, 0, 0): 10.9 mₑ at 14° from the normal to the bc plane, 19.8 at 15° from b and 84 at 9° from the normal to the ab plane, with a harmonic mean of 19.5. Their density-of-states mass, with all bands and valleys, is 10.2 mₑ. At the edge's own wavevector, the next band lies 0.22 eV higher. Among the states within 0.1 eV of the edge, that vertical distance falls to about 0.06 eV.", "Holes, whose edge lies at the zone-boundary point k = (0, 0, 0.5): 2.98 mₑ along a, 150 at 2° from [01−1] and 6000 at 12° from [011], with a harmonic mean of 8.75. Their density-of-states mass, with all bands and valleys, is 10.6 mₑ. At the edge's own wavevector, the next band lies 0.55 eV lower. Among the states within 0.1 eV of the edge, that vertical distance falls to about 0.39 eV.", "HSE06 puts the conduction bottom at zone-boundary point k = (0.5, 0, 0.5), so the electrons' masses may differ from these."], "on_the_method": {"known_error": "We have no test on crystals of molecules or on bands as narrow as its electrons' and holes', whose masses depend strongly on the functional, and whose real carriers often hop as small polarons."}}, "run_times": {"this_property": ["r²SCAN+rVV10 single point with band energies, 5 runs (80 atoms, 18 k-points): from 15 s (bands at 2 k-points) to 1.7 min (bands at 320 k-points) on 16 vCPUs (Intel Xeon), summing to 5.3 min.", "BoltzTraP2, band interpolation and Boltzmann transport (80 atoms, 4 bands, 300 irreducible k-points): 3 s on 4 vCPUs (Intel Xeon).", "Together these used 86 vCPU-minutes."]}}